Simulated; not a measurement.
{"formula": "AgPSe3", "space_group": "P2_1/c", "property": "plasma frequency and Fermi velocity", "method": {"name": "r²SCAN+rVV10", "program": "The DFT code and BoltzTraP2 26.3.1", "known_error": "In our tests on 28 metals, its plasma frequencies missed the measured ones by 13% in the median and were mostly too high, most of all in the magnets Fe and FeSn, at 1.7 and 2.6 times the measured."}, "notes": ["BoltzTraP2 interpolated the bands from 972 irreducible k-points. The sums over the Fermi surface are at 300 K, without spin–orbit coupling. The plasma frequency is Drude's, unscreened. All electrons are taken to have one mean free path λ, which isn't calculated. Correlations that make electrons heavier are left out.", "The remaining notes are on the crystal's structure and ground state.", "r²SCAN+rVV10 puts Cu's and Ag's filled d levels too high, so such a compound's gap is typically 0.6 to 1.1 eV too narrow, and can close."], "caution": "Some of these results are doubtful; see the notes after them.", "structure": {"cell": {"a": 6.647, "b": 6.757, "c": 11.495, "beta": 114.64}, "sites": [["Ag", "4e", 0.2162, 0.1139, 0.1835], ["P", "4e", 0.3721, 0.6094, 0.4409], ["Se", "4e", 0.1191, 0.05, 0.7725], ["Se", "4e", 0.2126, 0.7184, 0.5596], ["Se", "4e", 0.4431, 0.1531, 0.6]], "relaxed_in": "r²SCAN+rVV10", "starting_structure": "a calculated one from the Alexandria database"}, "values": {"plasma_frequency_eV": 1.1, "rms_fermi_velocity_1e5_m_per_s": 2.63, "resistivity_times_mean_free_path_1e-16_ohm_m2": 116, "lowest_plasma_frequency_eV": 0.47, "highest_plasma_frequency_eV": 1.44, "resistivity_times_mean_free_path_along_best_axis_1e-16_ohm_m2": 72.0, "resistivity_times_mean_free_path_along_worst_axis_1e-16_ohm_m2": 466}, "ground_state": {"method": "r²SCAN+rVV10", "program": "dft", "energy_above_hull_meV_per_atom": 53, "magnetic_order": "none"}, "notes_on_the_results": {"notes": ["The plasma frequency is 1.44 eV at 10° from [10−1], 1.16 along b and 0.47 at 23° from [101], with a root mean square of 1.10. On their own k-mesh, these sums have 0.16 states per eV and atom at the Fermi level.", "The resistivity times λ is 72.0 × 10⁻¹⁶ Ω m² at 10° from [10−1], 102 along b and 466 at 23° from [101], with a harmonic mean of 116.", "In this method it has few carriers, whose number rests on a slight overlap of the bands, so these figures are only rough.", "The remaining notes are on the crystal's structure and ground state.", "Another structure of this formula, one built by analogy in space group C2/m, lies 38 meV per atom below the crystal."]}, "run_times": {"this_property": ["r²SCAN+rVV10 single point with band energies, 8 runs (20 atoms, 90 k-points): from 32 s (bands at 53 k-points) to 1.8 min (bands at 486 k-points) on 16 vCPUs, summing to 9.4 min.", "BoltzTraP2, band interpolation and Boltzmann transport, 4 runs (20 atoms): from 2 s (6 bands, 53 irreducible k-points) to 5 s (8 bands, 972 irreducible k-points) on 4 vCPUs (AMD EPYC), summing to 14 s.", "Together these used 2.5 vCPU-hours."]}}